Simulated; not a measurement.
{"material": "amorphous Sn₆₇Zn₁₇In₁₆ oxide", "family": "amorphous oxide semiconductors", "design": {"base": "Sn", "second": "In", "second_percent": 16, "third": "Zn", "third_percent": 17, "fourth": null, "fourth_percent": 0}, "nominal_atomic_percent": {"In": 5.82, "O": 63.64, "Sn": 24.36, "Zn": 6.18}, "method": "One cell of this glass, which learned potentials quenched from the melt and DFT then relaxed. One cell's values scatter about the glass's. Springs kept the hot anions from pairing. So fast a quench leaves more disorder than a real glass has, and the composition may really crystallise or unmix. VASP then calculated the cells in r²SCAN+rVV10 at one k-point, without spin. A cell counts as relaxed if no force is over 0.15 eV/Å. A learned potential proposes how the ions follow a strain or a field, and directions in which it slides are pinned. That can leave one cell's modulus a fifth too high. The moduli are Voigt's averages, an upper bound. Neighbours are counted within 1.32 times the cation's usual distance to its three nearest anions, and their means are over the cations. The mean bond length averages each kind of bond's median. The formation energy is from the elements' crystals and molecules, whose runs had their own cutoff and k-meshes, with no correction. The electrons' responses are plain r²SCAN's. ε∞ is from our DFT code, by perturbation theory on a 3×3×3 mesh, with the cells as VASP had relaxed them. The ions' part of κ is VASP's, with Born charges from a finite field at one k-point. The spectrum is VASP's, of independent electrons on a 3×3×3 mesh, with the empty bands raised by HSE06's shift. Tauc's line is fitted where α is 30,000 to 200,000 per cm, and no gap is given where it ends well below the cells' lowest transitions. The index is at 633 nm, from our DFT code's ε∞, with that spectrum's dispersion.", "check_against_measurements": {"summary": "Against measurements on dense films and bulk glasses of oxides and oxynitrides, this method's mean error, and its root-mean-square error in a change, were: density 1% low and 5% (45 cases); Young's modulus 18% low and 21% (29 cases); index 1% high and 3% (34 cases); dielectric constant κ 3% low and 37% (76 cases); Tauc gap 13% low and 23% (31 cases, and 1 with no value). Over amorphous materials of all sorts, they were 1% high and 2% for 50 bond lengths, and 1% high and 13% for 53 coordination numbers. No formation energy or thermal conductivity was compared. Those cases had ε∞ from VASP's finite field at one k-point, so the index and κ with our DFT code's ε∞ haven't been compared with measurements.", "properties": {"density": {"bar": "met", "least_change_taken_as_resolved": "12%"}, "Young's modulus": {"bar": "missed, with an error in a change of 21% (23% among films), against a bar of 11% and 64% for predicting no change", "least_change_taken_as_resolved": "26%"}, "refractive index": {"bar": "missed, with an error in a change of 4.1% among films, against a bar of 3.5% and 19% for predicting no change", "least_change_taken_as_resolved": "7%"}, "dielectric constant κ": {"bar": "missed, with an error in a change of 37% (45% among films), against a bar of 15% and 90% for predicting no change", "least_change_taken_as_resolved": "57%"}, "mean bond length": {"bar": "missed, with an error in a change of 2.7% among films, against a bar of 2% and 22% for predicting no change", "least_change_taken_as_resolved": "4%"}, "mean coordination number": {"bar": "missed, with an error in a change of 13% (15% among films), against a bar of 10% and 69% for predicting no change", "least_change_taken_as_resolved": "17%"}}}, "atoms_in_the_cell": {"In": 6, "O": 63, "Sn": 24, "Zn": 6}, "density_g_per_cm3": 6.603, "youngs_modulus_gpa": 129.943, "mean_coordination": 5.667, "mean_bond_length_angstrom": 2.08, "formation_energy_ev_per_atom": -1.744, "static_dielectric_constant": 14.502, "refractive_index": 2.158, "bulk_modulus_gpa": 127.216, "shear_modulus_gpa": 48.859, "electronic_dielectric_constant": 4.396, "hse06_gap_between_levels_at_gamma_ev": 2.204, "failures": [], "structure_from_the_learned_potential": {"cubic_cell_side_angstrom": 10.739, "positions_angstrom": {"In": [[8.421, 8.157, 4.253], [4.427, 0.972, 3.067], [7.509, 7.377, 8.497], [1.169, 5.022, 7.575], [2.549, 6.316, 10.435], [5.15, 5.383, 8.111]], "O": [[4.417, 3.411, 1.575], [9.512, 0.805, 8.278], [0.763, 3.114, 8.24], [1.814, 4.46, 0.576], [10.033, 0.78, 2.878], [8.892, 1.105, 5.647], [4.491, 5.258, 10.104], [8.357, 7.433, 10.417], [8.773, 2.497, 0.559], [3.123, 9.088, 1.497], [7.777, 9.865, 2.767], [8.569, 3.324, 7.815], [7.723, 2.377, 3.25], [4.058, 7.23, 5.922], [5.853, 8.519, 0.854], [1.478, 5.377, 3.467], [3.118, 1.001, 1.153], [0.883, 6.601, 6.039], [4.482, 9.67, 7.006], [7.353, 9.479, 8.637], [1.677, 0.238, 9.083], [9.829, 4.56, 2.475], [10.453, 8.722, 3.702], [0.482, 1.753, 0.086], [0.882, 10.032, 0.783], [3.898, 6.354, 1.683], [7.192, 4.032, 5.308], [0.743, 1.057, 5.983], [5.022, 3.596, 7.006], [5.908, 7.579, 3.932], [3.745, 2.559, 9.421], [9.157, 6.794, 7.349], [3.441, 1.522, 6.809], [2.956, 2.368, 3.707], [6.538, 6.269, 6.49], [5.256, 1.91, 4.715], [6.334, 2.439, 9.597], [6.197, 5.208, 2.936], [5.38, 7.572, 8.633], [0.914, 7.196, 0.954], [8.409, 7.266, 2.331], [2.267, 4.352, 5.968], [8.752, 6.038, 4.578], [9.794, 9.377, 6.184], [7.205, 5.24, 8.689], [4.667, 9.81, 3.745], [6.653, 1.11, 6.931], [10.129, 4.128, 6.003], [3.095, 6.028, 8.11], [4.626, 0.117, 9.74], [0.948, 2.895, 2.392], [2.746, 7.781, 3.667], [10.241, 8.91, 9.063], [1.643, 10.439, 3.456], [5.976, 0.978, 1.556], [1.852, 8.955, 7.032], [4.021, 4.828, 4.243], [8.733, 10.46, 0.374], [7.256, 9.258, 5.667], [0.737, 6.567, 8.902], [7.291, 4.761, 0.71], [9.766, 4.759, 10.17], [3.009, 8.324, 9.678]], "Sn": [[5.061, 1.804, 7.99], [4.561, 8.134, 2.483], [1.141, 0.989, 1.988], [10.598, 3.654, 0.835], [2.818, 10.095, 10.529], [10.164, 2.31, 6.993], [8.151, 1.015, 1.924], [7.17, 2.113, 5.116], [4.864, 1.919, 0.208], [5.381, 5.144, 1.087], [3.715, 3.081, 5.475], [2.578, 6.2, 4.949], [7.849, 8.711, 1.093], [2.646, 4.064, 2.497], [3.52, 8.008, 7.752], [10.617, 10.573, 4.622], [1.311, 8.495, 2.415], [5.307, 8.862, 5.403], [0.12, 7.973, 7.402], [10.397, 10.687, 9.891], [8.174, 10.428, 7.124], [8.008, 3.733, 9.778], [8.088, 5.313, 2.627], [8.284, 5.099, 6.573]], "Zn": [[5.656, 9.222, 9.662], [10.194, 6.854, 10.372], [2.183, 0.117, 7.045], [5.796, 5.632, 4.797], [1.899, 2.236, 9.447], [10.542, 4.969, 4.317]]}}, "structure_relaxed_by_dft": {"cubic_cell_side_angstrom": 10.749, "positions_angstrom": {"In": [[8.415, 8.153, 4.25], [4.424, 0.961, 3.074], [7.516, 7.38, 8.507], [1.164, 5.027, 7.582], [2.55, 6.317, 10.443], [5.152, 5.389, 8.118]], "O": [[4.415, 3.423, 1.564], [9.525, 0.805, 8.281], [0.77, 3.11, 8.24], [1.818, 4.464, 0.578], [10.038, 0.788, 2.885], [8.9, 1.111, 5.646], [4.496, 5.256, 10.113], [8.364, 7.447, 10.424], [8.778, 2.503, 0.564], [3.128, 9.095, 1.504], [7.789, 9.881, 2.773], [8.585, 3.326, 7.825], [7.739, 2.393, 3.252], [4.062, 7.241, 5.932], [5.86, 8.531, 0.866], [1.491, 5.38, 3.475], [3.117, 1.003, 1.157], [0.886, 6.606, 6.034], [4.5, 9.678, 7.023], [7.358, 9.485, 8.633], [1.676, 0.231, 9.097], [9.853, 4.579, 2.469], [10.448, 8.73, 3.703], [0.475, 1.755, 0.082], [0.875, 10.037, 0.793], [3.902, 6.362, 1.688], [7.195, 4.032, 5.332], [0.743, 1.059, 5.986], [5.024, 3.596, 7.017], [5.922, 7.584, 3.937], [3.747, 2.557, 9.428], [9.165, 6.814, 7.344], [3.448, 1.515, 6.81], [2.961, 2.371, 3.711], [6.549, 6.289, 6.493], [5.266, 1.897, 4.717], [6.337, 2.448, 9.61], [6.205, 5.2, 2.939], [5.384, 7.576, 8.652], [0.914, 7.205, 0.955], [8.401, 7.264, 2.325], [2.283, 4.354, 5.989], [8.758, 6.038, 4.581], [9.813, 9.398, 6.2], [7.217, 5.241, 8.687], [4.672, 9.815, 3.759], [6.664, 1.115, 6.946], [10.144, 4.137, 6.011], [3.094, 6.038, 8.118], [4.625, 0.116, 9.759], [0.953, 2.894, 2.396], [2.748, 7.783, 3.674], [10.256, 8.92, 9.069], [1.637, 10.449, 3.467], [5.982, 0.994, 1.564], [1.856, 8.961, 7.045], [4.032, 4.826, 4.248], [8.745, 10.468, 0.372], [7.268, 9.285, 5.662], [0.734, 6.575, 8.905], [7.296, 4.772, 0.697], [9.78, 4.76, 10.175], [3.001, 8.33, 9.69]], "Sn": [[5.065, 1.801, 7.998], [4.567, 8.14, 2.491], [1.137, 0.987, 1.989], [10.609, 3.653, 0.833], [2.818, 10.1, 10.546], [10.175, 2.315, 6.994], [8.152, 1.02, 1.921], [7.175, 2.117, 5.117], [4.865, 1.92, 0.209], [5.388, 5.153, 1.087], [3.722, 3.079, 5.48], [2.59, 6.2, 4.959], [7.855, 8.724, 1.095], [2.651, 4.067, 2.499], [3.529, 8.02, 7.767], [10.616, 10.587, 4.625], [1.311, 8.5, 2.425], [5.318, 8.862, 5.416], [0.122, 7.982, 7.405], [10.406, 10.697, 9.9], [8.184, 10.443, 7.129], [8.018, 3.735, 9.784], [8.098, 5.302, 2.621], [8.295, 5.108, 6.582]], "Zn": [[5.667, 9.238, 9.666], [10.205, 6.87, 10.379], [2.171, 0.12, 7.06], [5.805, 5.629, 4.808], [1.902, 2.235, 9.454], [10.554, 5.012, 4.326]]}}, "run_times": ["melt and quench on the learned potential PET-MAD-S 1.6, 2 runs (102 atoms): 2,024 to 2,833 s each on 16 vCPUs (AMD EPYC, Intel Xeon).", "r²SCAN response to a field in our DFT code, 4 runs (99 to 102 atoms): 26 to 35 s each on one H100."]}